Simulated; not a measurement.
{"formula": "Ce2MgNi2", "space_group": "P4/mbm", "property": "orbital make-up of the electronic states", "method": {"name": "r²SCAN, with Löwdin's projections of the states", "program": "our DFT code", "known_error": "In our tests on 61 crystals, our DFT code and VASP agreed within 0.05 eV on a centre and 1 point on a share nine times in ten, but another choice of orbitals often changes a share by 10 to 60% of itself, and typically moves a centre by 0.1 eV, or by 0.3 for an early metal's d and 0.7 for a metal's p."}, "notes": ["Our DFT code projects the states on free atoms' orbitals, made orthogonal by Löwdin's method, and our own script averages over energy, so counts and shares are approximate.", "A shell's centre is the mean energy of the middle 80% of its filled states, over all its element's atoms, and its marks are the means around their 10% and 90% points. Its count includes its share of the bonds, so a formally empty shell has one too.", "Energies are from the Fermi level, and states are counted down to −12 eV, or −17 for Ce 5d. A shell may have gaps between its marks, so its centre is a mean and needn't be a level. Weight in a distant band can pull a mark far out, and the centre too.", "Densities of states are of both spins, and are converged to about 5%, except beside narrow peaks and in dips. Those at the Fermi level are averaged over about 0.1 eV, so beside a steep edge they take in its tail.", "The rest of the states lies in shells that aren't named, such as most elements' outer s, or in no orbital, as between the atoms. Most metals' empty p shells aren't projected on, so their neighbours' counts and shares take in part of that weight.", "The d shell of Ce is wide enough to take in part of the neighbours' states, so its weight in the filled states and at the Fermi level can be too high.", "These states are calculated without spin–orbit coupling, which would split Ce 4f.", "The remaining notes are on the crystal's structure and ground state.", "r²SCAN leaves the 4f electron of trivalent Ce at the Fermi level, which can make an insulator a metal. A partly filled 4f shell has several states in r²SCAN, and a calculation can end in one that is up to 0.1 eV per atom above the lowest.", "r²SCAN can give a metal moments that are too large, or that the real one lacks, and can choose the wrong order."], "caution": "The crystal's structure or ground state is in some doubt; see the notes after the results.", "structure": {"cell": {"a": 7.573, "c": 3.549}, "sites": [["Ce", "4g", 0.1695, 0.6695, 0], ["Mg", "2b", 0, 0, 0.5], ["Ni", "4h", 0.3727, 0.8727, 0.5]], "relaxed_in": "r²SCAN", "starting_structure": "a calculated one from the Materials Project"}, "values": {"filled_shells": {"Ce 5d": {"electrons_per_atom": 2.9, "centre_eV": -2.01, "lower_mark_eV": -3.7, "upper_mark_eV": -0.3}, "Ce 4f": {"electrons_per_atom": 1.1, "centre_eV": -0.7, "lower_mark_eV": -2.2, "upper_mark_eV": -0.1}, "Ni 3d": {"electrons_per_atom": 8.8, "centre_eV": -2.06, "lower_mark_eV": -2.8, "upper_mark_eV": -1.4}}, "states_at_the_fermi_level_per_eV_per_atom": 1.28, "mean_states_per_eV_per_atom_in_ranges_from_the_fermi_level": {"−1.5 to 0 eV": 0.95, "−0.3 to 0 eV": 1.3, "0 to 0.3 eV": 1.73, "0 to 1.5 eV": 3.96}, "shares_at_the_fermi_level_percent": {"Ce 4f": 56, "Ce 5d": 25, "Ni 3d": 6, "the rest": 12}, "states_at_the_fermi_level_per_eV_per_atom_of_its_element": {"Ce 5d": 0.8, "Ce 4f": 1.8, "Ni 3d": 0.2}}, "ground_state": {"method": "r²SCAN", "program": "our DFT code", "energy_above_hull_meV_per_atom": 64, "magnetic_order": "ferromagnetic", "kind_of_order_is_decided_in_this_method": false}, "notes_on_the_results": {"notes": ["Within 1.5 eV of the Fermi level the density of states, per eV and atom and averaged over about 0.1 eV, is highest (7.34) at +0.90 eV. It stays above half of that from +0.33 to +1.18 eV. Within 1.5 eV of the Fermi level it is lowest (0.32) at −0.80 eV.", "The remaining notes are on the crystal's structure and ground state.", "One structure of this formula that might lie lower, Ce₂MgNi₂ (from the Materials Project, space group P2_1/c, with 40 atoms in its primitive cell), went uncalculated, so the energy above the hull may be too low.", "The magnetic order is undecided, since the lowest states are too close to rank with confidence."]}, "run_times": {"this_property": ["Our DFT code, r²SCAN single point with density of states (10 atoms, 250 k-points, 1,539-point k-mesh for the density of states, spin-polarised): 68 s on 16 vCPUs (AMD EPYC)."]}}